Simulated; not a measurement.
{"formula": "Cs2PtF6", "space_group": "P-3m1", "property": "Bader charges", "method": {"name": "r²SCAN, with Bader's analysis of the density", "program": "our DFT code", "known_error": "In our tests on over 100 crystals, our DFT code's and VASP's mean charges of an element differed by 0.01 e in the median, and by about 0.3 e at most, in perchlorates, where our DFT code's match a calculation with all the electrons."}, "notes": ["A Bader charge is not an oxidation state: in a salt it's usually smaller, and in an alloy it also counts how the atoms share the space.", "Our own script averages the atoms' charges, and gives any maximum of the density on a bond between two like atoms of a non-metal or metalloid to those atoms.", "The values leave out spin–orbit coupling.", "The remaining notes are on the crystal's structure and ground state.", "In our tests on compounds of Rh, Ir, Pd, Pt or Au with oxygen or a halogen, the gap in r²SCAN was typically 30 to 50% narrower than HSE06's, which may itself be too wide.", "With spin–orbit coupling a gap in r²SCAN is usually too narrow, so it needn't be nearer the real one than the gap without."], "values": {"mean_charges_e": {"Cs": 0.94, "Pt": 2.0, "F": -0.65}, "mean_basin_volumes_Å3": {"Cs": 32.9, "Pt": 12.2, "F": 15.1}}, "structure": {"cell": {"a": 6.231, "c": 5.009}, "sites": [["Cs", "2d", "1/3", "2/3", 0.2944], ["Pt", "1a", 0, 0, 0], ["F", "6i", 0.1512, 0.8488, 0.7865]], "relaxed_in": "r²SCAN", "starting_structure": "a calculated one from the Materials Project"}, "ground_state": {"method": "r²SCAN", "program": "our DFT code", "energy_above_hull_meV_per_atom": 0, "magnetic_order": "none"}, "run_times": {"this_property": ["Our DFT code, r²SCAN single point with Bader charges (9 atoms, 252 k-points): 9 s on 4 vCPUs (AMD EPYC)."]}}